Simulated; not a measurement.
{"material": "amorphous SiO₂/largely crystalline HfO₂ with an oxide layer of 75% Ti and 25% Pm", "family": "dipole layers between amorphous silica and largely crystalline hafnia", "design": {"dopant": "Ti", "codopant": "Pm", "share": 25}, "added_cations_1e14_per_cm2": {"Pm": 1.81, "Ti": 5.44}, "method": "Learned potentials made this structure. NEP89 quenched the two films, and PET-MAD relaxed them, and then, with every mass set to 25 u, melted the middle of the stack at 5000 K, held it at 3200 K for 4.5 ps, cooled it to 1400 K in 9 ps and then to 100 K, and relaxed it. r²SCAN in our DFT code at 500 eV (PAW, Γ point, dipole correction) then relaxed it for up to 12 steps, towards 0.12 eV/Å. Atoms tagged 0 stayed where the potentials put them, and those tagged 2 moved as one body. The undoped stacks' and crystalline oxides' values were calculated beforehand in our DFT code, with the same PAW files. A threshold shift is the vacuum step of a blank, which is the same stack with a layer of HfO₂, less this stack's. The learned potential is poor for open 4f shells, so it melted La in place of Pm, and only the DFT relaxation tells the two apart. There Pm is trivalent, with its 4f electrons held in the core, so their levels are left out of the gap.", "check_against_measurements": "This method missed its check: for six elements, differences between mean shifts were 0.32 V off, where 0.25 was allowed and predicting no change gives 0.44. That supports a large change's direction, and not its size. The other quantities are unchecked. No measured shift was compared for Pm. Measured with Ti alone, in other stacks: about +0.25 V for 1 nm of its oxide (Maeng et al., Applied Physics Letters 96, 082905, 2010).", "limits": "There is no silicon channel, gate metal or fixed charge, and the layer was put at the interface by hand. The potentials have no explicit long-range electrostatics. PET-MAD's energies favour large dipoles more than r²SCAN's do, so it probably exaggerates differences between layers. The slab's free faces can set its gap. The melt's height is fixed by an assumed volume for each oxide, which the added thickness mostly repeats.", "note": "This is one small glass. Its step scatters from glass to glass by 0.6 to 1.2 V, depending on the layer, so only the mean of many is a prediction. A state's shares are as our DFT code divides it among the atoms, and another division would give other shares.", "caution": "Some of these results are doubtful; see the notes after them.", "zero_of_the_shifts": "The blank only adds HfO₂ to HfO₂, which should shift nothing, yet its vacuum step lies 0.26 ± 0.05 V from that of the stack with no layer, for an unknown cause. So the zero of these shifts is unsure by about that much, and those from the blank were mostly more negative than the measured ones. This layer's mean shift is negative from the blank and positive from the stack with no layer, so the calculation doesn't show which way it moves a threshold.", "threshold_shift_of_all_cells_V": {"mean": -0.133, "standard_error": 0.073, "cells": 127, "mean_from_the_stack_with_no_layer": 0.135}, "r2SCAN": {"vacuum_step_hafnia_less_silica_eV": -0.493, "slab_gap_eV": 2.743, "highest_filled_state_shares": {"O": 0.96, "Si": 0.0, "Hf": 0.04, "Pm": 0.0, "Ti": 0.0}, "lowest_empty_state_shares": {"O": 0.19, "Si": 0.0, "Hf": 0.01, "Pm": 0.0, "Ti": 0.79}, "threshold_shift_V": -1.361, "largest_force_left_eV_per_angstrom": 0.086, "dopants": {"Pm": {"effective_coordination_number": 7.22, "oxygen_bond_angstrom": 2.46, "share_of_its_oxygens_on_Si": 0.27, "share_of_its_oxygens_on_Hf": 0.8}, "Ti": {"effective_coordination_number": 4.16, "oxygen_bond_angstrom": 1.866, "share_of_its_oxygens_on_Si": 0.42, "share_of_its_oxygens_on_Hf": 0.32}}, "Si_O_Si_bridges": 42, "oxygens_on_one_Si": 12, "O_O_bonds": 0}, "structure_from_the_learned_potentials": {"cell_angstrom": [10.5, 10.5, 29.0], "elements": "O O O O O O O O O O Si O O Si O Si O Si Si Si O O Si O Si Si O O O O O O O O O Si Si Si Si O O O O Si Si Si Si O O O O O O Si O Si Si Si O Si Si O O O Si O O O O O O O Hf O O Hf O O O Hf Hf O Hf O Hf Hf Hf Hf O Hf O O Hf O O O Hf Hf Hf O O O O O O O O O O O O Hf Hf O Hf Hf O O O Hf O O Hf O O O O O Hf O O O O O O Hf O O Hf O O O O Hf O O Pm O O Ti O O Ti O O Ti O Pm O O Ti O Ti O Ti O O", "tags": "00000010100110011001011100111000000101111111001101010010101110101011111111121122221111221121212211222221111222121122121111112121212212212211222211111111111111111111111", "positions_angstrom": [[5.554, 1.892, 6.14], [6.562, 4.452, 5.632], [10.26, 9.547, 7.577], [0.335, 1.472, 8.696], [4.855, 10.169, 7.504], [3.696, 0.195, 5.164], [6.7, 3.694, 12.213], [0.95, 10.071, 5.251], [10.365, 7.835, 11.699], [6.982, 8.707, 7.605], [5.445, 3.518, 6.434], [2.136, 7.567, 15.884], [4.322, 0.24, 11.157], [2.313, 3.588, 6.068], [0.058, 5.784, 7.843], [4.328, 6.36, 9.413], [1.831, 6.378, 12.367], [0.138, 5.9, 6.228], [1.889, 1.726, 8.3], [5.156, 8.151, 13.978], [4.656, 7.613, 8.41], [1.43, 7.374, 9.701], [0.874, 6.713, 11.122], [7.829, 3.915, 9.807], [2.177, 0.62, 5.624], [10.296, 10.442, 8.906], [5.722, 2.254, 10.268], [1.422, 9.848, 12.723], [8.41, 2.033, 11.214], [8.821, 9.131, 5.547], [3.919, 3.954, 5.976], [5.776, 3.847, 8.024], [0.394, 7.495, 5.879], [2.238, 0.575, 7.232], [6.264, 9.827, 5.364], [5.624, 9.83, 11.324], [7.304, 8.705, 5.992], [4.17, 1.741, 10.569], [1.311, 5.9, 8.969], [8.733, 3.08, 14.255], [8.768, 0.049, 9.508], [5.779, 5.616, 9.638], [3.984, 6.723, 10.974], [3.436, 6.239, 12.434], [7.601, 5.665, 6.074], [6.919, 4.729, 8.828], [8.42, 0.436, 11.051], [5.496, 8.955, 12.646], [7.612, 5.646, 7.697], [3.929, 7.21, 13.622], [9.173, 5.46, 5.628], [9.426, 10.203, 12.047], [2.057, 3.175, 7.615], [10.387, 9.056, 6.035], [0.687, 9.866, 10.141], [5.102, 0.3, 6.02], [6.618, 6.233, 15.59], [5.566, 8.991, 8.37], [2.955, 5.596, 8.765], [0.283, 9.42, 11.661], [7.106, 2.914, 10.858], [7.103, 7.134, 5.537], [6.493, 7.33, 14.413], [1.957, 2.213, 5.202], [1.418, 3.315, 15.338], [1.336, 4.87, 5.718], [5.912, 9.146, 9.916], [6.848, 4.643, 15.054], [3.487, 2.627, 11.701], [0.587, 5.27, 10.342], [3.09, 1.675, 9.38], [6.954, 0.146, 11.606], [4.809, 0.997, 18.661], [8.085, 6.269, 16.337], [5.233, 6.225, 16.399], [1.318, 7.222, 22.304], [6.612, 7.63, 18.362], [4.81, 2.288, 20.267], [8.317, 5.856, 23.78], [10.068, 4.556, 23.408], [4.82, 1.972, 22.307], [4.82, 5.853, 23.776], [10.028, 3.592, 19.722], [8.341, 2.541, 16.629], [1.502, 1.302, 18.289], [8.249, 6.293, 18.574], [6.566, 9.805, 23.406], [6.57, 4.56, 23.407], [1.405, 7.656, 20.207], [6.646, 9.04, 19.788], [6.566, 8.333, 22.014], [8.192, 2.285, 20.172], [1.317, 1.971, 22.308], [1.211, 4.712, 19.546], [1.316, 8.662, 23.829], [8.316, 0.603, 23.783], [4.916, 6.369, 18.592], [10.113, 8.731, 19.803], [10.066, 9.807, 23.407], [3.068, 3.082, 22.022], [10.068, 3.083, 22.02], [8.314, 8.662, 23.826], [4.821, 3.413, 23.833], [6.354, 2.451, 18.293], [1.074, 10.028, 19.296], [4.749, 7.546, 20.22], [6.462, 10.405, 18.278], [4.814, 0.603, 23.779], [10.068, 8.332, 22.017], [3.068, 8.334, 22.017], [3.359, 7.847, 18.09], [8.317, 7.221, 22.301], [3.032, 3.839, 19.833], [9.932, 7.493, 18.253], [4.817, 7.221, 22.302], [3.069, 4.556, 23.409], [10.072, 1.96, 18.515], [1.318, 5.852, 23.777], [8.298, 7.556, 20.243], [6.563, 3.724, 19.889], [3.237, 2.495, 18.284], [3.143, 10.36, 18.068], [8.91, 4.321, 15.98], [10.222, 0.707, 14.432], [8.318, 3.414, 23.833], [8.53, 10.009, 19.576], [10.065, 5.804, 21.821], [4.772, 9.981, 20.039], [8.318, 1.97, 22.308], [1.459, 2.282, 20.156], [1.317, 3.41, 23.836], [3.06, 0.555, 21.822], [8.364, 4.79, 20.005], [3.068, 5.806, 21.822], [10.063, 0.554, 21.823], [3.0, 8.965, 19.744], [4.817, 8.661, 23.83], [6.565, 0.555, 21.822], [8.118, 1.164, 18.315], [4.82, 4.811, 20.039], [1.314, 0.602, 23.781], [6.569, 5.805, 21.819], [6.57, 3.084, 22.019], [3.066, 9.808, 23.407], [2.908, 3.947, 15.324], [8.695, 0.07, 16.655], [1.308, 6.148, 17.557], [5.108, 2.779, 14.343], [0.344, 4.533, 15.473], [3.082, 8.889, 16.37], [6.963, 1.148, 14.375], [4.811, 1.229, 16.465], [1.502, 0.503, 14.155], [6.546, 5.042, 18.256], [9.613, 4.734, 17.862], [5.047, 0.782, 14.819], [3.854, 4.776, 12.919], [4.808, 3.735, 16.618], [1.522, 2.574, 13.855], [3.363, 5.089, 18.069], [8.703, 1.154, 15.285], [1.958, 10.156, 15.679], [6.968, 3.091, 13.861], [1.199, 2.201, 16.462], [3.413, 3.078, 13.439], [4.69, 9.229, 15.148], [3.488, 1.005, 13.91]]}, "structure_after_r2SCAN": {"cell_angstrom": [10.5, 10.5, 29.0], "elements": "O O O O O O O O O O Si O O Si O Si O Si Si Si O O Si O Si Si O O O O O O O O O Si Si Si Si O O O O Si Si Si Si O O O O O O Si O Si Si Si O Si Si O O O Si O O O O O O O Hf O O Hf O O O Hf Hf O Hf O Hf Hf Hf Hf O Hf O O Hf O O O Hf Hf Hf O O O O O O O O O O O O Hf Hf O Hf Hf O O O Hf O O Hf O O O O O Hf O O O O O O Hf O O Hf O O O O Hf O O Pm O O Ti O O Ti O O Ti O Pm O O Ti O Ti O Ti O O", "tags": "00000010100110011001011100111000000101111111001101010010101110101011111111121122221111221121212211222221111222121122121111112121212212212211222211111111111111111111111", "positions_angstrom": [[5.554, 1.892, 6.14], [6.562, 4.452, 5.632], [10.26, 9.547, 7.577], [0.335, 1.472, 8.696], [4.855, 10.169, 7.504], [3.696, 0.195, 5.164], [6.694, 3.752, 12.333], [0.95, 10.071, 5.251], [10.329, 7.958, 11.683], [6.982, 8.707, 7.605], [5.445, 3.518, 6.434], [2.103, 7.559, 16.074], [4.322, 0.263, 11.21], [2.313, 3.588, 6.068], [0.058, 5.784, 7.843], [4.322, 6.378, 9.436], [1.813, 6.579, 12.354], [0.138, 5.9, 6.228], [1.889, 1.726, 8.3], [5.128, 8.224, 14.058], [4.656, 7.613, 8.41], [1.396, 7.452, 9.655], [0.846, 6.843, 11.105], [7.786, 3.962, 9.876], [2.177, 0.62, 5.624], [10.296, 10.442, 8.906], [5.649, 2.345, 10.379], [1.402, 9.95, 12.791], [8.348, 2.084, 11.248], [8.821, 9.131, 5.547], [3.919, 3.954, 5.976], [5.776, 3.847, 8.024], [0.394, 7.495, 5.879], [2.238, 0.575, 7.232], [6.264, 9.827, 5.364], [5.614, 9.832, 11.355], [7.304, 8.705, 5.992], [4.107, 1.772, 10.662], [1.29, 5.946, 8.988], [8.701, 3.223, 14.429], [8.773, 0.079, 9.519], [5.766, 5.622, 9.625], [3.999, 6.74, 11.005], [3.399, 6.322, 12.468], [7.601, 5.665, 6.074], [6.919, 4.729, 8.828], [8.407, 0.495, 11.055], [5.512, 8.97, 12.696], [7.612, 5.646, 7.697], [3.92, 7.264, 13.672], [9.173, 5.46, 5.628], [9.458, 10.357, 12.069], [2.057, 3.175, 7.615], [10.387, 9.056, 6.035], [0.703, 9.922, 10.159], [5.102, 0.3, 6.02], [6.556, 6.314, 15.771], [5.566, 8.991, 8.37], [2.928, 5.627, 8.804], [0.288, 9.535, 11.695], [7.047, 2.987, 10.952], [7.103, 7.134, 5.537], [6.436, 7.388, 14.566], [1.957, 2.213, 5.202], [1.404, 3.374, 15.522], [1.336, 4.87, 5.718], [5.87, 9.162, 9.926], [6.771, 4.714, 15.276], [3.425, 2.602, 11.837], [0.562, 5.375, 10.38], [3.056, 1.704, 9.432], [6.959, 0.133, 11.608], [4.753, 1.108, 18.83], [8.021, 6.376, 16.518], [5.169, 6.303, 16.578], [1.271, 7.334, 22.487], [6.557, 7.75, 18.548], [4.76, 2.397, 20.442], [8.27, 5.968, 23.963], [10.021, 4.669, 23.592], [4.773, 2.085, 22.49], [4.773, 5.965, 23.959], [9.979, 3.708, 19.91], [8.339, 2.662, 16.811], [1.464, 1.411, 18.478], [8.2, 6.419, 18.751], [6.519, 9.918, 23.589], [6.523, 4.672, 23.59], [1.361, 7.772, 20.39], [6.597, 9.154, 19.974], [6.519, 8.445, 22.197], [8.127, 2.404, 20.335], [1.27, 2.083, 22.491], [1.168, 4.821, 19.726], [1.269, 8.774, 24.012], [8.268, 0.716, 23.966], [4.852, 6.477, 18.767], [10.068, 8.838, 19.994], [10.018, 9.919, 23.59], [3.022, 3.194, 22.206], [10.021, 3.195, 22.204], [8.268, 8.774, 24.009], [4.774, 3.525, 24.016], [6.277, 2.588, 18.434], [1.018, 10.135, 19.457], [4.69, 7.656, 20.394], [6.421, 10.535, 18.48], [4.767, 0.716, 23.962], [10.021, 8.445, 22.2], [3.02, 8.446, 22.2], [3.292, 7.942, 18.265], [8.27, 7.333, 22.485], [2.999, 3.942, 20.005], [9.917, 7.579, 18.446], [4.77, 7.333, 22.485], [3.022, 4.669, 23.592], [10.032, 2.067, 18.717], [1.271, 5.964, 23.96], [8.248, 7.676, 20.422], [6.508, 3.841, 20.065], [3.209, 2.614, 18.432], [3.09, 10.47, 18.226], [8.899, 4.444, 16.167], [10.185, 0.778, 14.587], [8.271, 3.526, 24.016], [8.494, 10.12, 19.728], [10.018, 5.916, 22.004], [4.715, 10.098, 20.212], [8.271, 2.082, 22.492], [1.436, 2.394, 20.331], [1.27, 3.523, 24.02], [3.013, 0.667, 22.005], [8.321, 4.908, 20.179], [3.021, 5.918, 22.006], [10.016, 0.667, 22.007], [2.953, 9.071, 19.915], [4.77, 8.773, 24.013], [6.518, 0.667, 22.006], [8.064, 1.292, 18.485], [4.768, 4.929, 20.225], [1.268, 0.714, 23.964], [6.522, 5.917, 22.002], [6.523, 3.196, 22.203], [3.019, 9.92, 23.59], [2.915, 3.946, 15.501], [8.613, 0.193, 16.803], [1.236, 6.226, 17.815], [5.066, 2.886, 14.486], [0.369, 4.62, 15.732], [3.026, 8.905, 16.504], [6.935, 1.288, 14.53], [4.783, 1.349, 16.618], [1.455, 0.562, 14.276], [6.488, 5.157, 18.441], [9.59, 4.864, 18.04], [5.008, 0.9, 14.979], [3.68, 4.834, 12.981], [4.755, 3.841, 16.809], [1.462, 2.672, 14.014], [3.312, 5.182, 18.227], [8.675, 1.279, 15.442], [1.914, 10.15, 15.763], [6.929, 3.217, 14.021], [1.16, 2.22, 16.608], [3.355, 3.135, 13.574], [4.645, 9.303, 15.218], [3.428, 1.105, 14.097]]}, "notes_on_the_results": {"known_limit": "Where our DFT code holds a lanthanide's 4f shell in the core, it uses pslibrary's PAW files with an added f projector. That projector was set by agreement with VASP, so a repeat in VASP isn't wholly independent. "}, "run_times": ["melt and quench of 2 cells with the learned potential PET-MAD, 64 runs (167 atoms): 2,032 to 8,424 s each on 4 vCPUs (AMD EPYC, Intel Xeon).", "r²SCAN relaxation in our DFT code, 128 runs (167 atoms): 123 to 1,285 s each on 16 vCPUs (AMD EPYC, Intel Xeon).", "HSE06 single point in our DFT code, 4 runs (167 atoms): 502 to 1,219 s each on 16 vCPUs (AMD EPYC, Intel Xeon)."]}